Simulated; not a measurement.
{"formula": "Co2Ir", "space_group": "C2/m", "property": "orbital make-up of the electronic states", "method": {"name": "r²SCAN, with Löwdin's projections of the states", "program": "our DFT code", "known_error": "In our tests on 61 crystals, our DFT code and VASP agreed within 0.05 eV on a centre and 1 point on a share nine times in ten, but another choice of orbitals often changes a share by 10 to 60% of itself, and typically moves a centre by 0.1 eV, or by 0.3 for an early metal's d and 0.7 for a metal's p."}, "notes": ["Our DFT code projects the states on free atoms' orbitals, made orthogonal by Löwdin's method, and our own script averages over energy, so counts and shares are approximate.", "A shell's centre is the mean energy of the middle 80% of its filled states, over all its element's atoms, and its marks are the means around their 10% and 90% points. Its count includes its share of the bonds, so a formally empty shell has one too.", "Energies are from the Fermi level, and states are counted down to −12 eV. A shell may have gaps between its marks, so its centre is a mean and needn't be a level. Weight in a distant band can pull a mark far out, and the centre too.", "Densities of states are of both spins, and are converged to about 5%, except beside narrow peaks and in dips. Those at the Fermi level are averaged over about 0.1 eV, so beside a steep edge they take in its tail.", "The rest of the states lies in shells that aren't named, such as most elements' outer s, or in no orbital, as between the atoms. Most metals' empty p shells aren't projected on, so their neighbours' counts and shares take in part of that weight.", "These states are calculated without spin–orbit coupling, which would split Ir 5d.", "The remaining notes are on the crystal's structure and ground state.", "r²SCAN puts the magnetic metals Cr, Fe and Co too low in energy beside many of their compounds, so one that has been made can seem unstable, most of all where that element is among its competing phases.", "r²SCAN can give a metal moments that are too large, or that the real one lacks, and can choose the wrong order."], "structure": {"cell": {"a": 9.321, "b": 2.661, "c": 6.126, "beta": 106.24}, "sites": [["Co", "4i", 0.0285, 0, 0.2765], ["Co", "4i", 0.3602, 0, 0.9695], ["Ir", "4i", 0.3154, 0, 0.3668]], "relaxed_in": "r²SCAN", "starting_structure": "a calculated one from the Alexandria database"}, "values": {"filled_shells": {"Co 3d": {"electrons_per_atom": 7.7, "centre_eV": -2.85, "lower_mark_eV": -5.1, "upper_mark_eV": -0.8}, "Ir 5d": {"electrons_per_atom": 8.0, "centre_eV": -3.56, "lower_mark_eV": -6.2, "upper_mark_eV": -0.8}}, "states_at_the_fermi_level_per_eV_per_atom": 0.67, "mean_states_per_eV_per_atom_in_ranges_from_the_fermi_level": {"−1.5 to 0 eV": 1.22, "−0.3 to 0 eV": 0.74, "0 to 0.3 eV": 0.76, "0 to 1.5 eV": 1.08}, "shares_at_the_fermi_level_percent": {"Co 3d": 66, "Ir 5d": 24, "the rest": 10}, "states_at_the_fermi_level_per_eV_per_atom_of_its_element": {"Co 3d": 0.66, "Ir 5d": 0.47}}, "ground_state": {"method": "r²SCAN", "program": "our DFT code", "energy_above_hull_meV_per_atom": 19, "magnetic_order": "ferromagnetic"}, "notes_on_the_results": {"notes": ["Within 1.5 eV of the Fermi level the density of states, per eV and atom and averaged over about 0.1 eV, is highest (1.60) at +1.30 eV. Within 1.5 eV of the Fermi level it is lowest (0.67) at the Fermi level."]}, "run_times": {"this_property": ["Our DFT code, r²SCAN single point with density of states (6 atoms, 1,176 k-points, 7,436-point k-mesh for the density of states, spin-polarised): 1.9 min on 16 vCPUs (AMD EPYC)."]}}